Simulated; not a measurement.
{"formula": "NdCo2B2", "space_group": "I4/mmm", "property": "surface energy and work function", "of": {"face": "(1 0 3)", "termination": "Co, with NdB2 at 0.61 Å beneath it as cut"}, "method": {"name": "r²SCAN on a slab", "program": "our DFT code", "known_error": "In our r²SCAN tests, work functions were 0.2 eV too low on average and up to 0.7 (37 faces of 16 crystals), and five elements' mean surface energies within 21% of measurement; compounds' are untested."}, "notes": ["The slab has no spin, so any moment that Co would take up at the face is left out.", "The surface stress is rough: in our test on one face of a metal, it went from 0.8 to 1.9 N/m with the mesh and the thickness.", "The slab is bare and stoichiometric. A learned potential (PET-OMat) chose its cut and starting positions, from which r²SCAN relaxed it. A reconstruction may have been missed, and no other thickness was tried.", "The remaining notes are on the crystal's structure and ground state.", "Nd is calculated as trivalent, with its 4f electrons held in the core, so their moment and levels are left out. Its PAW file is pslibrary's, regenerated with an added f projector that was set by agreement with VASP."], "caution": "Some of these results are doubtful; see the notes after them.", "structure": {"cell": {"a": 3.564, "c": 9.954}, "sites": [["Nd", "2a", 0, 0, 0], ["Co", "4d", 0, 0.5, 0.25], ["B", "4e", 0, 0, 0.3352]], "relaxed_in": "r²SCAN", "starting_structure": "a calculated one from the Materials Project", "slab": {"atoms": 30, "thickness_A": 14.6, "surface_cell": {"a": 3.56, "b": 7.52, "gamma": 103.7}}}, "values": {"surface_energy_J_per_m2": 2.08, "work_function_eV": 3.72, "tensile_surface_stress_averaged_over_directions_N_per_m": 1.1, "outer_atoms_move_out_from_slab_middle_A": {"Co": -0.2}}, "ground_state": {"method": "r²SCAN", "program": "our DFT code", "energy_above_hull_meV_per_atom": 0, "magnetic_order_without_4f_moments": "none"}, "notes_on_the_results": {"notes": ["Those differ slightly, which adds to the error of any difference between the runs, and can by itself fail a check.", "The cut breaks 23.0 Nd–Co (3.06 Å), 15.4 Nd–B (3.01 Å), 7.7 Co–B (1.97 Å), 7.7 Co–Co (2.52 Å) and 3.8 Nd–Nd (3.56 Å) bonds per nm², besides 7.7 Nd–B (3.34 Å) contacts, for the two new faces together.", "The remaining notes are on the crystal's structure and ground state.", "Learned potentials relaxed some other structures of this formula and put them higher, and DFT didn't calculate them, so one may still be lower."]}, "run_times": {"this_property": ["The learned potential PET-OMat, first guess at the structure, which DFT may not use (5 atoms): 8 s on 4 vCPUs (Intel Xeon).", "The learned potential PET-OMat, screening and relaxations of candidate slabs, 3 runs (at most 112 atoms): from 44 s (1 face) to 3.0 min (12 faces) on 16 vCPUs (AMD EPYC), summing to 4.6 min.", "Our DFT code, r²SCAN relaxation in a fixed cell, 3 runs (cell with vacuum): from 33 s (15 atoms, 121 k-points, 4 steps) to 8.4 min (30 atoms, 55 k-points, 5 steps) on 4 vCPUs, summing to 12 min.", "Our DFT code, r²SCAN relaxation in a fixed cell (25 atoms, 121 k-points, cell with vacuum, 6 steps): 43 s on 16 vCPUs (AMD EPYC).", "Our DFT code, r²SCAN single point, 6 runs: from 20 s (5 atoms, 3,584 k-points) to 5.4 min (30 atoms, 128 k-points, cell with vacuum) on 4 vCPUs, summing to 9.8 min.", "Our DFT code, r²SCAN single point (25 atoms, 256 k-points, cell with vacuum): 52 s on 16 vCPUs (AMD EPYC).", "Our DFT code, r²SCAN single point (30 atoms, 121 k-points, cell with vacuum): 3.9 min on 4 vCPUs (Intel Xeon 6975P-C).", "Together these used 3.4 vCPU-hours.", "These runs were for 4 cuts of its faces together."]}}